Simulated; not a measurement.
{"formula": "BaPb4Cl10", "space_group": "R-3m", "property": "effective masses", "method": {"name": "r²SCAN+rVV10 without spin–orbit coupling or phonons, as the bare bands' conductivity masses, averaged over each edge's carriers at 300 K", "program": "The DFT code and BoltzTraP2 26.3.1", "known_error": "Without spin–orbit coupling, masses in compounds of Tl, Pb, Bi, Po or At can be far off, and in our tests on two lead chalcogenides were about four times the measured ones or more."}, "notes": ["A carrier's mass is the harmonic mean over directions.", "The distance to the next band is the least at one k-point, among the states within 0.1 eV of the edge.", "Spin–orbit coupling on its heavy atoms can change the masses markedly.", "Values are capped at 50 mₑ. A heavier mass is only rough, and the interpolation's noise can make it far too light.", "Coordinates of k are in the reciprocal axes of the conventional cell.", "The remaining notes are on the crystal's structure and ground state.", "Without spin–orbit coupling, the gap in r²SCAN+rVV10 of a halide of Tl or Pb is typically about 10% too narrow.", "With spin–orbit coupling a gap in r²SCAN+rVV10 is usually too narrow, so it needn't be nearer the real one than the gap without."], "values": {"electron_mass_mₑ": 0.88, "electron_masses_by_direction_mₑ": {"in the ab plane": 0.6, "along c": 16}, "electron_density_of_states_mass_mₑ": 3.4, "effective_density_of_conduction_states_at_300_K_per_cm3": 1.6e+20, "conduction_bottom_at": "near k = (0.23, 0, 0)", "distance_to_the_next_conduction_band_eV": 0.24, "hole_mass_mₑ": 2.3, "hole_masses_by_direction_mₑ": {"in the ab plane": 1.6, "along c": "over 50"}, "hole_density_of_states_mass_mₑ": 4.9, "effective_density_of_valence_states_at_300_K_per_cm3": 2.7e+20, "valence_top_at": "zone-boundary point k = (0, 0.5, 1)", "distance_to_the_next_valence_band_eV": 0.11}, "structure": {"cell": {"a": 4.979, "c": 60.575}, "sites": [["Ba", "3a", 0, 0, 0], ["Pb", "6c", 0, 0, 0.1993], ["Pb", "6c", 0, 0, 0.4022], ["Cl", "6c", 0, 0, 0.0528], ["Cl", "6c", 0, 0, 0.1499], ["Cl", "6c", 0, 0, 0.2485], ["Cl", "6c", 0, 0, 0.3523], ["Cl", "6c", 0, 0, 0.4513]], "relaxed_in": "r²SCAN+rVV10", "starting_structure": "a calculated one, made by putting other elements into a structure from the Materials Project or the Crystallography Open Database and relaxing it with the learned potential PET-OMat"}, "ground_state": {"method": "r²SCAN+rVV10", "program": "dft", "energy_above_hull_meV_per_atom": 34, "magnetic_order": "none"}, "notes_on_the_results": {"notes": ["Holes, whose edge lies at the zone-boundary point k = (0, 0.5, 1): 1.58 mₑ in the ab plane and 55 along c, with a harmonic mean of 2.34. Their density-of-states mass, with all bands and valleys, is 4.88 mₑ. At the edge's own wavevector, the next band lies 0.17 eV lower. Among the states within 0.1 eV of the edge, that vertical distance falls to about 0.11 eV."]}, "run_times": {"this_property": ["r²SCAN+rVV10 single point with band energies, 5 runs (15 atoms, 25 k-points): from 6 s (bands at 21 k-points) to 25 s (bands at 320 k-points) on 16 vCPUs, summing to 91 s.", "r²SCAN+rVV10 single point with band energies (15 atoms, 25 k-points, bands at 1 k-point): 10 s on 4 vCPUs (Intel Xeon).", "BoltzTraP2, band interpolation and Boltzmann transport (15 atoms, 10 bands, 396 irreducible k-points): 5 s on 4 vCPUs (Intel Xeon).", "Together these used 25 vCPU-minutes."]}}